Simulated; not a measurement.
{"formula": "Ca3Zn2Ge4", "space_group": "C2/m", "property": "orbital make-up of the electronic states", "method": {"name": "r²SCAN, with Löwdin's projections of the states", "program": "our DFT code", "known_error": "In our tests on 61 crystals, our DFT code and VASP agreed within 0.05 eV on a centre and 1 point on a share nine times in ten, but another choice of orbitals often changes a share by 10 to 60% of itself, and typically moves a centre by 0.1 eV, or by 0.3 for an early metal's d and 0.7 for a metal's p."}, "notes": ["Our DFT code projects the states on free atoms' orbitals, made orthogonal by Löwdin's method, and our own script averages over energy, so counts and shares are approximate.", "A shell's centre is the mean energy of the middle 80% of its filled states, over all its element's atoms, and its marks are the means around their 10% and 90% points. Its count includes its share of the bonds, so a formally empty shell has one too.", "In our tests against measurement (in arXiv:1505.05245 and arXiv:2007.11150), r²SCAN put the d states of Zn and Cd 1.6 to 3.2 eV too high.", "Energies are from the Fermi level, and states are counted down to −17 eV. A shell may have gaps between its marks, so its centre is a mean and needn't be a level. Weight in a distant band can pull a mark far out, and the centre too.", "Densities of states are of both spins, and are converged to about 5%, except beside narrow peaks and in dips. Those at the Fermi level are averaged over about 0.1 eV, so beside a steep edge they take in its tail.", "The rest of the states lies in shells that aren't named, such as most elements' outer s, or in no orbital, as between the atoms. Most metals' empty p shells aren't projected on, so their neighbours' counts and shares take in part of that weight.", "The empty d shell of Ca is projected on for the shares, and not for the counts.", "The d shell of Ca is wide enough to take in part of the neighbours' states, so its weight at the Fermi level can be too high."], "values": {"filled_shells": {"Zn 3d": {"electrons_per_atom": 10.0, "centre_eV": -7.85, "lower_mark_eV": -8.2, "upper_mark_eV": -7.5}, "Ge 4s": {"electrons_per_atom": 1.6, "centre_eV": -8.74, "lower_mark_eV": -10.7, "upper_mark_eV": -4.1}, "Ge 4p": {"electrons_per_atom": 3.7, "centre_eV": -2.76, "lower_mark_eV": -6.4, "upper_mark_eV": -0.9}}, "states_at_the_fermi_level_per_eV_per_atom": 0.17, "mean_states_per_eV_per_atom_in_ranges_from_the_fermi_level": {"−1.5 to 0 eV": 0.32, "−0.3 to 0 eV": 0.18, "0 to 0.3 eV": 0.19, "0 to 1.5 eV": 0.34}, "shares_at_the_fermi_level_percent": {"Ge 4p": 51, "Ca 3d": 28, "Ge 4s": 7, "Zn 3d": 1, "the rest": 13}, "states_at_the_fermi_level_per_eV_per_atom_of_its_element": {"Ca 3d": 0.15, "Zn 3d": 0.007, "Ge 4s": 0.029, "Ge 4p": 0.2}}, "structure": {"cell": {"a": 11.207, "b": 4.218, "c": 8.298, "beta": 103.83}, "sites": [["Ca", "2a", 0, 0, 0], ["Ca", "4i", 0.3834, 0, 0.3012], ["Zn", "4i", 0.3067, 0, 0.6331], ["Ge", "4i", 0.079, 0, 0.4017], ["Ge", "4i", 0.2927, 0, 0.9358]], "relaxed_in": "r²SCAN", "starting_structure": "a calculated one from the Alexandria database"}, "ground_state": {"method": "r²SCAN", "program": "our DFT code", "energy_above_hull_meV_per_atom": 47, "magnetic_order": "none"}, "notes_on_the_results": {"notes": ["Within 1.5 eV of the Fermi level the density of states, per eV and atom and averaged over about 0.1 eV, is highest (0.55) at the upper end of that range. Within 1.5 eV of the Fermi level it is lowest (0.17) at +0.05 eV."]}, "run_times": {"this_property": ["Our DFT code, r²SCAN single point with density of states, 2 runs (9 atoms, 405 k-points, 2,312-point k-mesh for the density of states): 40 to 41 s each on 16 vCPUs (AMD EPYC).", "Of these, the runs added for the analysis of the shells (methods run: r²SCAN) used 11 vCPU-minutes.", "Of these, the runs added for the analysis of the Fermi level (methods run: r²SCAN) used 11 vCPU-minutes.", "A calculation may also rest on runs that weren't added for it."]}}